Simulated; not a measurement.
{"formula": "BaSrSi4O4N4", "space_group": "P1", "property": "band gap under pressure", "method": {"name": "r²SCAN, from cells of slightly less and more volume with the shape and atoms relaxed, at 0 K", "program": "dft", "known_error": "In our tests of r²SCAN on nine mostly stiff crystals without moments, the gap's dE/d ln V was on average 1.0 eV from the measured one and its dE/dP 7 meV per GPa, though a soft crystal's error per GPa can be many times that."}, "notes": ["The remaining notes are on the crystal's structure and ground state.", "The gap in r²SCAN is typically 20 to 30% too narrow, by our tests."], "caution": "Some of these results are doubtful; see the notes after them.", "structure": {"cell": {"a": 7.283, "b": 7.281, "c": 7.294, "alpha": 80.98, "beta": 81.03, "gamma": 82.16}, "sites": [["Ba", "1a", 0, 0, 0], ["Ba", "1a", 0.0081, 0.526, 0.8889], ["Sr", "1a", 0.4782, 0.4914, 1.0126], ["Sr", "1a", 0.5345, 1.0339, 0.8734], ["Si", "1a", 0.0693, 0.6303, 0.3527], ["Si", "1a", 0.1617, 0.2331, 0.3441], ["Si", "1a", 0.2897, 0.8587, 0.5498], ["Si", "1a", 0.3885, 0.4518, 0.5448], ["Si", "1a", 0.5637, 1.132, 0.3441], ["Si", "1a", 0.66, 0.7304, 0.3351], ["Si", "1a", 0.7842, 0.3558, 0.5467], ["Si", "1a", 0.8862, 0.9523, 0.5334], ["O", "1a", 0.1688, 0.6596, 0.139], ["O", "1a", 0.1863, 0.2227, 0.1225], ["O", "1a", 0.3134, 0.8455, 0.7685], ["O", "1a", 0.3607, 0.3574, 0.7606], ["O", "1a", 0.6469, 0.1699, 0.1257], ["O", "1a", 0.6762, 0.7088, 0.1154], ["O", "1a", 0.7935, 0.3254, 0.7691], ["O", "1a", 0.8452, 0.8632, 0.7496], ["N", "1a", -0.0079, 0.4109, 0.4105], ["N", "1a", 0.1082, 1.0255, 0.4835], ["N", "1a", 0.2238, 0.6466, 0.5089], ["N", "1a", 0.371, 0.2941, 0.3934], ["N", "1a", 0.4919, 0.91, 0.4003], ["N", "1a", 0.6081, 0.5276, 0.4828], ["N", "1a", 0.7266, 0.1476, 0.4898], ["N", "1a", 0.8725, 0.7932, 0.3818]], "relaxed_in": "r²SCAN", "starting_structure": "a calculated one from the Materials Project"}, "values": {"gap_slope_with_pressure_meV_per_GPa": null, "gap_slope_with_log_volume_eV": null, "least_direct_gap_slope_with_log_volume_eV": null, "hydrostatic_bulk_modulus_GPa": 91.9}, "ground_state": {"method": "r²SCAN", "program": "dft", "energy_above_hull_meV_per_atom": 2, "band_gap_eV": 4.91, "magnetic_order": "none"}, "notes_on_the_results": {"notes": ["With 2% less and more volume (steps of 0.02 in ln V), and the shape and atoms relaxed, the pressure changes by +1.80 and −1.87 GPa, which is a bulk modulus of 91.9 GPa. Each 1% of volume changes a by 0.32%, b by 0.34% and c by 0.21%, and the angles too.", "The r²SCAN gap changes by −26 meV when squeezed and by −147 meV when stretched. Those make no single slope. The squeezed side alone gives a dE/d ln V of 1.31 eV and the stretched side −7.33, and neither counts as a result.", "The least direct gap changes by −13 meV when squeezed and by −147 meV when stretched. Those make no single slope. The squeezed side alone gives a dE/d ln V of 0.67 eV and the stretched side −7.33, and neither counts as a result.", "The remaining notes are on the crystal's structure and ground state.", "The crystal's relaxation moved far from the starting structure."]}, "run_times": {"this_property": ["r²SCAN relaxation in a fixed cell, 11 runs (28 atoms, 120 k-points): from 53 s (4 steps) to 2.0 min (5 steps) on 16 vCPUs, summing to 13 min.", "r²SCAN single point with band energies, 3 runs (28 atoms): from 13 s (30 k-points, bands at 44 k-points) to 21 s (36 k-points, bands at 77 k-points) on 16 vCPUs (AMD EPYC), summing to 52 s.", "Together these used 3.7 vCPU-hours."]}}